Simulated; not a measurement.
{"formula": "TbPtSb", "space_group": "F-43m", "property": "point defect", "of": {"defect": "Ge on Sb's site"}, "method": {"name": "r²SCAN supercell at one k-point, searched from several starting structures in PBEsol, corrected for its size, and set against HSE06's band edges", "program": "VASP 6.6.1, with our DFT code for the band edges and the permittivity, and pydefect 0.10.1 for the correction", "known_error": "Twenty-four acceptors' levels were 0.26 eV from measured ones on average, and mostly too deep; formation energies were 0.5 eV off for Schottky and Frenkel pairs, nearly all in halides, and a like calculation of neutral oxygen vacancies was 0.8 eV off."}, "notes": ["Charges from +1 to −1 were calculated, in a supercell of 48 atoms whose images lie 11.4 Å apart. There, at one mean-value k-point, away from Γ, VASP relaxed eight defect structures with PBEsol, and then, with r²SCAN, the best at each charge that the defect held. A relaxation stops, often at its first step in the second functional, once it is predicted to gain under 4 meV more in the first or 8 meV in the second, and that gain is counted. One that runs out of steps may have up to 50 meV left. The size correction (after Kumagai and Oba) uses a static permittivity of 19.3. Across a direct gap of only 0.47 eV that permittivity may be too large, and so the correction too small.", "This method can miss carriers that trap themselves on low-spin Co in its oxides, so it may miss one on Pt here, and a shallow level may in truth be deep.", "Only the nearest neighbours are listed, so longer bonds may be left out.", "The remaining notes are on the crystal's structure and ground state.", "Tb is calculated as trivalent, with its 4f electrons held in the core, so their moment and levels are left out. Its PAW file is pslibrary's, regenerated with an added f projector that was set by agreement with VASP.", "The ground state's band edges weren't searched for again with spin–orbit coupling, so its gap with that may be too wide. The ground state's two gaps alone don't show whether spin–orbit coupling has inverted the bands.", "With spin–orbit coupling a gap in r²SCAN is usually too narrow, unless the bands are inverted, so it needn't be nearer the real one than the gap without.", "The ground state's values with spin–orbit coupling are our DFT code's without it, plus the changes that VASP finds in r²SCAN, since our DFT code can't add it with our PAW files that hold 4f electrons in the core."], "caution": "The crystal's structure or ground state is in some doubt; see the notes after the results.", "values": {"host_band_gap_eV": 0.81, "stable_charges": [0, -1], "transition_levels": [{"charges": "0/-1", "above_valence_band_eV": 0.01, "below_conduction_band_eV": 0.8, "kind": "shallow acceptor"}], "formation_energy_with_fermi_level_at_valence_band_top_eV": {"0": 0.54, "-1": 0.55}, "formation_energy_with_fermi_level_in_mid_gap_eV": 0.14, "growth_for_these_energies": {"favours_the_defect": "most", "chemical_potentials_from_elements_at_0_K_eV": {"Ge": -0.1, "Sb": -0.51}, "in_equilibrium_with": ["solid TbPtGe from the Materials Project"]}}, "structure": {"cell": {"a": 6.59}, "sites": [["Tb", "4a", 0, 0, 0], ["Pt", "4c", 0.25, 0.25, 0.25], ["Sb", "4b", 0.5, 0.5, 0.5]], "relaxed_in": "r²SCAN", "starting_structure": "a calculated one from the Materials Project"}, "ground_state": {"method": "r²SCAN", "program": "our DFT code", "energy_above_hull_meV_per_atom": 0, "magnetic_order_without_4f_moments": "none"}, "notes_on_the_results": {"notes": ["Aligned by the mean electrostatic potential, HSE06's valence-band top lies 0.14 eV below r²SCAN's, and its conduction-band bottom 0.22 eV above r²SCAN's, whose gap is 0.45 eV with the supercell's settings. These values leave out spin–orbit coupling, which narrows the ground state's gap by 0.24 eV. The 4f electrons of Tb are held in the core, so any band edge, level or trapping that they would bring is left out. Unless it is said below, a deep level stays put while those edges move, so its depth changes by that edge's shift.", "The level (0/−1) is shallow: no deeper state of its hole was found by a search that began in PBEsol, and a hydrogen-like model with a calculated band mass of 0.32 free-electron masses binds it by roughly 0.012 eV.", "At a charge of −1, it has 4 Pt at 2.81 Å and 6 Tb at 3.24 Å, where Sb had 4 Pt at 2.85 Å and 6 Tb at 3.29 Å.", "With the Fermi level less than 0.27 eV below the conduction-band bottom its energy is below zero, so it would form until it had pushed the Fermi level back.", "The remaining notes are on the crystal's structure and ground state.", "Without spin–orbit coupling, a narrow gap in r²SCAN of a compound of Sb, Te, Hg or Tl can be too wide as well as too narrow."]}, "run_times": {"this_property": ["Our DFT code, r²SCAN single point (3 atoms, 5×5×5 k-mesh): 4 s on 4 vCPUs (Intel Xeon).", "Our DFT code, HSE06 single point (3 atoms, 6×6×6 k-mesh): 20 s on 16 vCPUs (Intel Xeon).", "Our DFT code, r²SCAN single point with band energies (3 atoms, 7×7×7 k-mesh, bands at 4 k-points): 6 s on 4 vCPUs (Intel Xeon).", "Our DFT code, r²SCAN DFPT Γ-point phonons, permittivity and Born charges with their ground state (3 atoms, 8×8×8 k-mesh, 10×10×10 non-uniform k-mesh for the field's response in a reduced basis): 2.0 min on 4 vCPUs (AMD EPYC).", "pydefect, finite-size charge corrections, 7 runs: 1 to 2 s each on 4 vCPUs (AMD EPYC), summing to 13 s.", "Its runs, timed or not, include those on the perfect crystal, and any on an element, but not those behind its hull of competing phases."]}}